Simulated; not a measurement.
{"formula": "NH4CoPO4·H2O", "space_group": "Pmn2_1", "property": "effective masses", "method": {"name": "r²SCAN+U+rVV10 without spin–orbit coupling or phonons, as the bare bands' conductivity masses, averaged over each edge's carriers at 300 K", "program": "The DFT code and BoltzTraP2 26.3.1"}, "notes": ["The layers lie in the ac plane.", "A carrier's mass is the harmonic mean over directions.", "The distance to the next band is the least at one k-point, among the states within 0.1 eV of the edge.", "The moments are held in their order, which a real crystal may have lost at 300 K. Another order, even of nearly the same energy, can halve or double a heavy mass.", "Values are capped at 50 mₑ. A heavier mass is only rough, and the interpolation's noise can make it far too light.", "These masses can depend strongly on the U, and with the same U two codes differed by a quarter in one of our tests. Real carriers in such a crystal may hop as small polarons, which are left out.", "Coordinates of k are in the reciprocal axes of the conventional cell.", "The remaining notes are on the crystal's structure and ground state.", "In our tests on oxides, the gap in r²SCAN with a U missed measured ones by 0.5 eV on average, and was about as often too wide as too narrow.", "r²SCAN+U+rVV10 can choose the wrong magnetic order, or give one to a crystal that really has none."], "caution": "Some of these results are doubtful; see the notes after them.", "structure": {"cell": {"a": 5.592, "b": 8.73, "c": 4.752}, "sites": [["N", "2a", 0, 0.0269, 0], ["H", "2a", 0, 0.9615, 0.1844], ["H", "2a", 0, 0.9555, 0.8238], ["H", "4b", 0.1389, 0.3103, 0.4373], ["H", "4b", 0.1518, 0.0932, 0.9952], ["Co", "2a", 0, 0.4741, 0.8649], ["P", "2a", 0, 0.6929, 0.4379], ["O", "2a", 0, 0.2953, 0.5592], ["O", "2a", 0, 0.6656, 0.123], ["O", "2a", 0, 0.8662, 0.4977], ["O", "4b", 0.2199, 0.6169, 0.5856]], "relaxed_in": "r²SCAN+U+rVV10 (U = 2.3 eV on Co)", "starting_structure": "a measured one from the Crystallography Open Database"}, "values": {"electron_mass_mₑ": 32, "electron_masses_by_direction_mₑ": {"along a": 11, "along c": "over 50", "along b": "over 50"}, "electron_mass_within_layers_mₑ": 22, "electron_density_of_states_mass_mₑ": 24, "effective_density_of_conduction_states_at_300_K_per_cm3": 2.9e+21, "conduction_bottom_at": "zone-boundary point k = (0, 0, 0.5)", "distance_to_the_next_conduction_band_of_its_spin_eV": 0.76, "hole_mass_mₑ": 3.1, "hole_masses_by_direction_mₑ": {"along a": 1.4, "along c": 3.8, "along b": "over 50"}, "hole_mass_within_layers_mₑ": 2.0, "hole_density_of_states_mass_mₑ": 4.9, "effective_density_of_valence_states_at_300_K_per_cm3": 2.7e+20, "valence_top_at": "zone-boundary point k = (0, 0.5, 0)", "distance_to_the_next_valence_band_of_its_spin_eV": 0.48}, "ground_state": {"method": "r²SCAN+U+rVV10", "program": "dft", "energy_above_hull_meV_per_atom": 0, "magnetic_order": "antiferromagnetic"}, "notes_on_the_results": {"notes": ["The conduction band comes within 0.02 eV of its bottom at the zone-boundary point k = (0, 0.5, 0) too.", "Electrons, whose edge lies at the zone-boundary point k = (0, 0, 0.5): 10.8 mₑ along a, 6300 along c and 13000 along b, with a harmonic mean of 32.4. Within the layers the mass runs from 10.8 mₑ along a to 6200 along c, with a harmonic mean of 21.6, or 17.8 with the heavier counted as 50. Their band comes within 0.02 eV of that edge at the zone-boundary point k = (0, 0.5, 0), where the gap counts as direct. Their density-of-states mass, with all bands and valleys, is 23.8 mₑ. At the edge's own wavevector, the next band of its spin lies 1.18 eV higher. Among the states within 0.1 eV of the edge, that vertical distance falls to about 0.76 eV.", "Holes, whose edge lies at the zone-boundary point k = (0, 0.5, 0): 1.41 mₑ along a, 3.80 along c and 3400 along b, with a harmonic mean of 3.08. Within the layers the mass runs from 1.41 mₑ along a to 3.80 along c, with a harmonic mean of 2.05. Their density-of-states mass, with all bands and valleys, is 4.86 mₑ. At the edge's own wavevector, the next band of its spin lies 0.61 eV lower. Among the states within 0.1 eV of the edge, that vertical distance falls to about 0.48 eV."], "on_the_method": {"known_error": "We have no test on magnets or on bands as narrow as its electrons' and holes', whose masses depend strongly on the functional and the U, and whose real carriers often hop as small polarons."}}, "run_times": {"this_property": ["r²SCAN+U+rVV10 single point with band energies, 4 runs (28 atoms, 180 k-points, spin-polarised): from 42 s (bands at 73 k-points) to 61 s (bands at 320 k-points) on 16 vCPUs (AMD EPYC), summing to 3.5 min.", "BoltzTraP2, band interpolation and Boltzmann transport (28 atoms, 4 bands, 252 irreducible k-points): 4 s on 4 vCPUs (AMD EPYC).", "Together these used 56 vCPU-minutes."]}}